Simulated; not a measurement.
{"formula": "C10H11MnO3", "space_group": "P2_1/m", "property": "magnetic ground state among collinear orders", "method": {"name": "r²SCAN+rVV10", "program": "dft", "known_error": "On insulators without a U in our tests, it told rightly whether a magnet has a net moment or is an antiferromagnet in 124 of 135, missed measured ordered moments by 0.4 μB on average, and gave an order to 9 of 22 that really have none. Its competing phases and elements may have used any of our builds. Put on one zero, their energies agreed within 0.13 meV per atom in nine of ten, but about one magnetic run in fifty ended in another state."}, "notes": ["In a crystal of molecules, the gap in r²SCAN+rVV10 was typically 35 to 45% narrower than by G₀W₀ in our tests."], "values": {"magnetic_order": "none", "kind_of_order_is_decided_in_this_method": true, "net_moment_μB_per_formula_unit": 0.0}, "structure": {"cell": {"a": 5.743, "b": 13.034, "c": 6.319, "beta": 96.41}, "sites": [["Mn", "2e", 0.0949, 0.25, 0.0395], ["H", "2e", 0.3573, 0.25, 0.4664], ["H", "4f", 0.166, 0.5656, 0.8782], ["H", "4f", 0.2052, 0.001, 0.2414], ["H", "4f", 0.2027, 0.0268, 0.5144], ["H", "4f", 0.2834, 0.6835, 0.7818], ["H", "4f", 0.4269, 0.0787, 0.3782], ["C", "2e", 0.1835, 0.25, 0.3796], ["C", "2e", 0.8773, 0.25, 0.8162], ["C", "4f", 0.0877, 0.1526, 0.3153], ["C", "4f", 0.1293, 0.6408, 0.8093], ["C", "4f", 0.2408, 0.06, 0.3632], ["C", "4f", 0.2781, 0.1564, 0.9373], ["O", "2e", 0.7327, 0.25, 0.6742], ["O", "4f", 0.4002, 0.0979, 0.868]], "relaxed_in": "r²SCAN+rVV10", "starting_structure": "a measured one from the Crystallography Open Database"}, "ground_state": {"method": "r²SCAN+rVV10", "program": "dft", "energy_above_hull_meV_per_atom": 246}, "notes_on_the_results": {"notes": ["Its volume ends 7% smaller than in the measured structure from which it began. The calculation leaves out thermal and zero-point expansion.", "No moments survive from a start with parallel spins."]}}